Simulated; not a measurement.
{"material": "amorphous Nb₅₁Ta₄₉ oxide", "family": "optical oxide films and glasses", "design": {"base": "Ta", "second": "Nb", "second_percent": 51, "third": null, "third_percent": 0, "fourth": null, "fourth_percent": 0}, "nominal_atomic_percent": {"Nb": 14.57, "O": 71.43, "Ta": 14.0}, "method": "One cell of this glass, which learned potentials quenched from the melt and DFT then relaxed. One cell's values scatter about the glass's. Springs kept the hot anions from pairing. So fast a quench leaves more disorder than a real glass has, and the composition may really crystallise or unmix. VASP then calculated the cells in r²SCAN+rVV10 at one k-point, without spin. A learned potential proposes how the ions follow a strain or a field, and directions in which it slides are pinned. That can leave one cell's modulus a fifth too high. The moduli are Voigt's averages, an upper bound. Neighbours are counted within 1.32 times the cation's usual distance to its three nearest anions, and their means are over the cations. The mean bond length averages each kind of bond's median. The formation energy is from the elements' crystals and molecules, with no correction. The electrons' responses are plain r²SCAN's. The spectrum is of independent electrons on a finer mesh, with the empty bands raised by HSE06's shift. Tauc's line is fitted where α is 30,000 to 200,000 per cm, and no gap is given where it ends well below the cells' lowest transitions. The index is at 633 nm, from ε∞ in a finite field, with that spectrum's dispersion.", "check_against_measurements": {"summary": "Against measurements on dense films and bulk glasses of oxides and oxynitrides, this method's mean error, and its root-mean-square error in a change, were: density 1% low and 5% (45 cases); Young's modulus 18% low and 21% (29 cases); index 1% high and 3% (34 cases); dielectric constant κ 3% low and 37% (76 cases); Tauc gap 13% low and 23% (31 cases, and 1 with no value). Over amorphous materials of all sorts, they were 1% high and 2% for 50 bond lengths, and 1% high and 13% for 53 coordination numbers. No formation energy or thermal conductivity was compared.", "properties": {"density": {"bar": "met", "least_change_taken_as_resolved": "12%"}, "Young's modulus": {"bar": "missed, with an error in a change of 21% (23% among films), against a bar of 11% and 64% for predicting no change", "least_change_taken_as_resolved": "26%"}, "refractive index": {"bar": "missed, with an error in a change of 4.1% among films, against a bar of 3.5% and 19% for predicting no change", "least_change_taken_as_resolved": "7%"}, "dielectric constant κ": {"bar": "missed, with an error in a change of 37% (45% among films), against a bar of 15% and 90% for predicting no change", "least_change_taken_as_resolved": "57%"}, "Tauc gap": {"bar": "missed, with an error in a change of 23%, against a bar of 9% and 39% for predicting no change", "least_change_taken_as_resolved": "26%"}, "mean bond length": {"bar": "missed, with an error in a change of 2.7% among films, against a bar of 2% and 22% for predicting no change", "least_change_taken_as_resolved": "4%"}, "mean coordination number": {"bar": "missed, with an error in a change of 13% (15% among films), against a bar of 10% and 69% for predicting no change", "least_change_taken_as_resolved": "17%"}}}, "atoms_in_the_cell": {"Nb": 14, "O": 70, "Ta": 14}, "density_g_per_cm3": 6.104, "youngs_modulus_gpa": 93.576, "mean_coordination": 5.786, "mean_bond_length_angstrom": 1.962, "formation_energy_ev_per_atom": -2.929, "static_dielectric_constant": 22.6, "refractive_index": 2.189, "tauc_gap_ev": 4.205, "bulk_modulus_gpa": 69.652, "shear_modulus_gpa": 36.665, "electronic_dielectric_constant": 4.559, "hse06_gap_between_levels_at_gamma_ev": 4.206, "failures": [], "structure_from_the_learned_potential": {"cubic_cell_side_angstrom": 11.12, "positions_angstrom": {"Nb": [[7.02, 4.286, 3.165], [9.013, 5.01, 0.411], [0.131, 3.484, 10.093], [4.222, 6.8, 3.026], [0.858, 2.55, 4.948], [7.224, 4.241, 8.714], [5.182, 1.267, 1.697], [2.462, 10.002, 7.611], [11.089, 5.712, 6.795], [3.348, 5.066, 5.766], [2.446, 0.755, 10.397], [3.763, 4.094, 9.21], [6.219, 9.202, 3.143], [3.812, 0.601, 4.747]], "O": [[1.914, 5.856, 6.579], [5.491, 5.395, 9.17], [9.187, 9.524, 6.35], [10.878, 2.225, 8.886], [3.674, 6.026, 1.428], [0.234, 4.832, 8.453], [2.371, 10.284, 0.251], [9.197, 6.397, 1.623], [7.618, 2.83, 7.458], [3.841, 10.86, 9.07], [8.411, 6.793, 10.42], [7.896, 9.563, 3.918], [4.884, 10.283, 4.362], [8.914, 4.201, 9.499], [5.922, 2.871, 2.205], [5.649, 3.018, 9.083], [4.339, 4.071, 11.041], [0.064, 2.478, 3.162], [0.72, 7.352, 8.345], [10.349, 0.996, 5.601], [7.161, 5.366, 7.204], [1.456, 7.731, 11.005], [7.062, 4.733, 11.06], [2.734, 6.768, 4.226], [7.224, 3.1, 4.627], [10.144, 3.211, 0.563], [7.775, 9.646, 11.097], [7.794, 0.527, 5.456], [9.109, 9.26, 9.051], [7.599, 5.637, 4.378], [3.513, 8.541, 8.295], [3.753, 1.051, 2.762], [7.095, 8.11, 1.867], [5.965, 5.691, 2.167], [3.311, 0.114, 6.575], [1.923, 4.217, 10.082], [5.767, 0.831, 7.355], [10.962, 9.599, 4.303], [1.391, 0.147, 8.938], [1.942, 1.05, 4.51], [4.442, 8.486, 2.341], [10.294, 8.847, 0.843], [9.249, 0.504, 8.251], [3.326, 2.193, 9.131], [0.588, 10.206, 7.07], [10.87, 4.23, 5.734], [1.1, 2.105, 6.787], [6.596, 8.119, 8.42], [1.574, 8.466, 2.666], [2.332, 3.782, 4.794], [3.902, 4.046, 7.214], [4.398, 1.149, 11.11], [6.208, 10.904, 2.079], [9.322, 0.568, 2.993], [7.282, 7.924, 6.069], [9.572, 0.669, 0.073], [2.341, 8.939, 5.871], [0.488, 11.012, 1.766], [8.448, 4.021, 2.125], [1.192, 1.923, 11.114], [5.115, 7.335, 10.627], [4.762, 6.566, 6.806], [6.829, 0.667, 9.888], [4.98, 1.95, 5.174], [4.912, 5.268, 4.549], [10.867, 5.473, 10.794], [3.141, 6.055, 9.167], [9.47, 6.719, 7.368], [5.705, 7.627, 4.223], [0.04, 7.033, 5.253]], "Ta": [[8.53, 10.947, 9.931], [1.248, 6.332, 9.714], [5.304, 5.627, 0.314], [1.016, 9.174, 1.079], [6.412, 6.378, 5.665], [9.36, 10.558, 4.717], [8.482, 8.265, 7.576], [10.97, 0.791, 7.47], [8.554, 8.045, 0.635], [5.172, 1.114, 9.058], [6.796, 1.892, 6.022], [10.476, 1.335, 1.773], [4.916, 7.332, 8.669], [1.221, 8.245, 4.596]]}}, "structure_relaxed_by_dft": {"cubic_cell_side_angstrom": 11.046, "positions_angstrom": {"Nb": [[7.021, 4.325, 3.251], [8.912, 5.014, 0.404], [0.012, 3.424, 9.995], [4.242, 6.744, 2.998], [0.866, 2.49, 4.956], [7.197, 4.231, 8.715], [5.223, 1.348, 1.678], [2.484, 9.936, 7.559], [10.971, 5.676, 6.717], [3.334, 5.049, 5.705], [2.415, 0.722, 10.359], [3.706, 4.054, 9.125], [6.24, 9.132, 2.99], [3.841, 0.595, 4.744]], "O": [[1.87, 5.754, 6.545], [5.433, 5.371, 9.153], [9.181, 9.488, 6.359], [10.749, 2.098, 8.843], [3.637, 5.917, 1.438], [0.11, 4.782, 8.386], [2.346, 10.151, 0.245], [9.012, 6.553, 1.404], [7.64, 2.822, 7.482], [3.844, 10.738, 9.044], [8.23, 6.608, 10.102], [7.911, 9.401, 3.878], [4.875, 10.221, 4.299], [8.925, 4.063, 9.505], [5.951, 2.949, 2.216], [5.568, 3.029, 8.903], [4.286, 3.969, 10.957], [0.117, 2.452, 3.15], [0.648, 7.263, 8.241], [10.275, 1.01, 5.56], [7.085, 5.344, 7.197], [1.387, 7.638, 10.895], [6.988, 4.573, 10.953], [2.801, 6.697, 4.268], [7.256, 3.102, 4.674], [10.057, 3.155, 0.613], [7.378, 9.671, 10.896], [7.751, 0.488, 5.376], [8.996, 9.049, 9.249], [7.65, 5.675, 4.425], [3.402, 8.437, 8.288], [3.825, 1.159, 2.779], [7.096, 8.179, 1.666], [5.982, 5.709, 2.134], [3.366, 0.158, 6.586], [1.832, 4.128, 9.929], [5.891, 0.705, 7.406], [10.934, 9.57, 4.273], [1.382, 0.11, 8.88], [1.954, 1.001, 4.496], [4.432, 8.422, 2.275], [10.144, 8.851, 0.659], [9.114, 0.367, 8.19], [3.287, 2.13, 9.064], [0.603, 10.082, 7.012], [10.807, 4.17, 5.667], [1.113, 2.033, 6.794], [6.491, 8.174, 8.403], [1.525, 8.288, 2.61], [2.367, 3.718, 4.775], [3.889, 4.034, 7.164], [4.329, 1.117, 0.015], [6.247, 10.925, 2.122], [9.276, 0.59, 2.97], [7.174, 7.975, 6.088], [9.475, 0.631, 0.127], [2.414, 8.929, 5.786], [0.486, 10.886, 1.772], [8.447, 4.15, 2.169], [1.121, 1.85, 0.057], [5.082, 7.291, 10.616], [4.715, 6.555, 6.772], [6.802, 0.964, 9.989], [5.004, 1.95, 5.259], [4.985, 5.203, 4.515], [10.771, 5.419, 10.766], [3.1, 5.999, 9.138], [9.347, 6.69, 7.247], [5.736, 7.576, 4.141], [0.059, 6.999, 5.197]], "Ta": [[8.381, 10.944, 9.91], [1.196, 6.242, 9.616], [5.254, 5.548, 0.317], [0.949, 9.084, 1.048], [6.372, 6.388, 5.657], [9.283, 10.496, 4.597], [8.428, 8.266, 7.533], [10.861, 0.712, 7.4], [8.438, 8.083, 0.19], [5.135, 1.114, 9.035], [6.806, 1.856, 6.051], [10.471, 1.366, 1.739], [4.87, 7.306, 8.659], [1.24, 8.215, 4.546]]}}, "run_times": ["melt and quench on the learned potential PET-MAD-S 1.6, 4 runs (98 atoms): 4,068 to 7,165 s each on 4 vCPUs (AMD EPYC, Intel Xeon).", "r²SCAN+rVV10 relaxation in VASP, 6 runs (98 atoms): 342 to 1,038 s each on 16 vCPUs (AMD EPYC, Intel Xeon).", "r²SCAN response to a field in VASP, 4 runs (98 atoms): 2,227 to 3,409 s each on 16 vCPUs (AMD EPYC, Intel Xeon).", "r²SCAN+rVV10 force constants in VASP, 4 runs (98 atoms): 567 to 1,196 s each on 16 vCPUs (AMD EPYC, Intel Xeon).", "r²SCAN+rVV10 elastic constants in VASP, 6 runs (98 atoms): 1,061 to 1,947 s each on 16 vCPUs (AMD EPYC, Intel Xeon).", "HSE06 levels in VASP, 4 runs (98 atoms): 211 to 349 s each on 16 vCPUs (AMD EPYC).", "r²SCAN optical spectrum in VASP, 4 runs (98 atoms): 539 to 1,105 s each on 16 vCPUs (AMD EPYC, Intel Xeon).", "r²SCAN response to a field in VASP (again, by damped steps, as the Born charges had missed their sum rule), 2 runs (98 atoms): 4,603 to 6,136 s each on 16 vCPUs (AMD EPYC, Intel Xeon).", "melt and quench on the learned potential PET-MAD-S 1.6 (with VASP's single points, to correct its pressure), 2 runs (98 atoms): 8,163 to 8,286 s each on 4 vCPUs (AMD EPYC)."]}